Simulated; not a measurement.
{"formula": "C11H8ClN3O", "space_group": "P-1", "property": "spin–orbit splittings at the band edges", "method": {"name": "r²SCAN with spin–orbit coupling", "program": "dft", "known_error": "In our tests on 11 semiconductors with no atom heavier than tellurium, r²SCAN's split-off energies were typically 5% under the measured ones (in Carrier and Wei, arXiv:cond-mat/0403409), while its gaps are usually too narrow, and its spin splittings have had only one test against measurement (Sakano et al., arXiv:1205.3005)."}, "notes": ["The bands, and so the gap, were made self-consistent with spin–orbit coupling, with no atom moved.", "The crystal has an inversion, which with time reversal keeps every level twofold, so no band's spins are split.", "Coordinates of k are in the reciprocal axes of the conventional cell.", "The remaining notes are on the crystal's structure and ground state.", "In a crystal of molecules, the gap in r²SCAN+rVV10 was typically 35 to 45% narrower than by G₀W₀ in our tests."], "structure": {"cell": {"a": 7.142, "b": 7.105, "c": 9.595, "alpha": 95.46, "beta": 91.24, "gamma": 89.11}, "sites": [["C", "2i", 0.0161, 0.2667, 0.3922], ["C", "2i", 0.1221, 0.2836, 0.7738], ["C", "2i", 0.1559, 0.3038, 0.6323], ["C", "2i", 0.1639, 0.796, 0.6788], ["C", "2i", 0.1849, 0.7894, 0.8227], ["C", "2i", 0.2601, 0.3173, 0.8765], ["C", "2i", 0.3335, 0.3636, 0.598], ["C", "2i", 0.4368, 0.3718, 0.8394], ["C", "2i", 0.4575, 0.9104, 0.6697], ["C", "2i", 0.4719, 0.396, 0.7007], ["C", "2i", 0.4785, 0.9027, 0.8139], ["H", "2i", 0.0719, 0.7395, 0.8825], ["H", "2i", 0.1097, 0.7829, 0.4306], ["H", "2i", 0.2293, 0.2985, 0.9844], ["H", "2i", 0.3607, 0.3805, 0.4899], ["H", "2i", 0.3929, 0.052, 0.1315], ["H", "2i", 0.3906, 0.5598, 0.3276], ["H", "2i", 0.4303, 0.0389, 0.3908], ["H", "2i", 0.4536, 0.6086, 0.0812], ["O", "2i", 0.1477, 0.3172, 0.3255], ["N", "2i", 0.0136, 0.2613, 0.5337], ["N", "2i", 0.3001, 0.8577, 0.6019], ["N", "2i", 0.3423, 0.8433, 0.8909], ["Cl", "2i", 0.0968, 0.7885, 0.178]], "relaxed_in": "r²SCAN+rVV10", "starting_structure": "a measured one from the Crystallography Open Database"}, "values": {"r²SCAN_gap_without_the_coupling_eV": 2.64, "r²SCAN_gap_with_the_coupling_eV": 2.64, "valence_top_at": "Γ", "conduction_bottom_at": "near k = (0.01, 0.38, 0.44)", "valence_spin_splitting_meV": 0, "valence_spin_splitting_coefficient_α_eV_Å": 0, "conduction_spin_splitting_meV": 0, "conduction_spin_splitting_coefficient_α_eV_Å": 0}, "ground_state": {"method": "r²SCAN+rVV10", "program": "dft", "energy_above_hull_meV_per_atom": 288, "magnetic_order": "none"}, "notes_on_the_results": {"notes": ["Without the coupling, neither edge is a threefold level that lies clear of the other bands, so no split-off energy is given.", "The remaining notes are on the crystal's structure and ground state.", "Its volume ends 5% smaller than in the measured structure from which it began. The calculation leaves out thermal and zero-point expansion."]}, "run_times": {"this_property": ["r²SCAN single point, 2 runs (48 atoms): 9 s (24 k-points) and 15 s (90 k-points) on 16 vCPUs (Intel Xeon).", "r²SCAN single point with band energies, 2 runs (48 atoms, 24 k-points): 12 s (bands at 37 k-points) and 49 s (bands at 89 k-points) on 16 vCPUs (Intel Xeon).", "r²SCAN+SOC single point with band energies (48 atoms, 24 k-points, with a search for the band edges over many further k-points): 27 s on 16 vCPUs (Intel Xeon).", "Together these used 30 vCPU-minutes."]}}